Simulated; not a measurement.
{"formula": "Na2CeInTe4", "space_group": "P2/m", "property": "magnetic ground state among collinear orders", "method": {"name": "r²SCAN+rVV10", "program": "dft", "known_error": "On compounds of Ce, Yb and the actinides in our tests, it told rightly whether a magnet has a net moment or is an antiferromagnet in 29 of 41, and gave moments to 30 of 43 that have no magnetic order. Its competing phases and elements may have used any of our builds. Put on one zero, their energies agreed within 0.13 meV per atom in nine of ten, but about one magnetic run in fifty ended in another state."}, "notes": ["The moments are spins alone, and a site's is that within a sphere whose radius is about 0.4 of its atom's shortest bond.", "The values with spin–orbit coupling rest on a further run, with no atom moved and the spins started along c. All the others leave it out. A small change in Ce's spin doesn't show that the coupling matters little.", "r²SCAN leaves the 4f electron of trivalent Ce at the Fermi level, which can make an insulator a metal. A partly filled 4f shell has several states in r²SCAN, and a calculation can end in one that is up to 0.1 eV per atom above the lowest.", "r²SCAN+rVV10 can give a metal moments that are too large, or that the real one lacks, and can choose the wrong order.", "The moment on Ce is the spin alone, without the orbital moment, which opposes the spin and is usually larger."], "caution": "Some of these results are doubtful; see the notes after them.", "values": {"magnetic_order": "antiferromagnetic", "kind_of_order_is_decided_in_this_method": false, "net_moment_μB_per_formula_unit": 0.0, "site_moments_μB": {"Ce": [0.95, -0.95]}, "with_spin_orbit": {"sizes_of_spin_moments_μB": {"Ce": 0.84}}, "without_it_on_the_same_k_points": {"sizes_of_spin_moments_μB": {"Ce": 0.96}}, "list_of_orders": [{"order": "spins opposed in all of the Ce–Ce pairs at 4.40 Å, none at 7.72 Å and none at 7.90 Å", "energy_meV_per_magnetic_atom": -132}, {"order": "the ground state's order (spins opposed in none of the Ce–Ce pairs at 4.40 Å, all at 7.72 Å and all at 7.90 Å)", "energy_meV_per_magnetic_atom": -131}, {"order": "spins opposed in all of the Ce–Ce pairs at 4.40 Å, none at 7.72 Å and all at 7.90 Å", "energy_meV_per_magnetic_atom": -0.4}, {"order": "spins opposed in none of the Ce–Ce pairs at 4.40 Å, all at 7.72 Å and none at 7.90 Å", "energy_meV_per_magnetic_atom": -0.2}, {"order": "parallel spins", "energy_meV_per_magnetic_atom": 0}]}, "structure": {"cell": {"a": 7.715, "b": 4.397, "c": 7.901, "beta": 109.05}, "sites": [["Na", "1a", 0, 0, 0], ["Na", "1e", 0.5, 0.5, 0], ["Ce", "1f", 0, 0.5, 0.5], ["In", "1g", 0.5, 0, 0.5], ["Te", "2m", 0.2539, 0, 0.743], ["Te", "2n", 0.2722, 0.5, 0.2709]], "relaxed_in": "r²SCAN+rVV10", "starting_structure": "a calculated one from the Alexandria database"}, "ground_state": {"method": "r²SCAN+rVV10", "program": "dft", "energy_above_hull_meV_per_atom": 50}, "notes_on_the_results": {"notes": ["By their coarse meshes of k-points, the list's energies can be several meV off.", "The magnetic order is undecided, since the lowest states are too close to rank with confidence. One of them has a net moment of 0.9 μB per formula unit, and the values are for another. Spins are parallel out to 4.40 Å, and opposed in all of the Ce–Ce pairs at 7.72 Å and in all at 7.90 Å. The spins form alternating (1 0 −1) layers, 6.4 Å apart.", "This is the lowest state found from nine collinear starts. The list's distances and energies, per Ce, are from rougher runs with fewer k-points, on the structure relaxed from parallel spins. With the full k-points, and relaxed only where that promised a gain, this state lies 0.7 meV per Ce below parallel spins. Relaxing this order promised next to no gain, so its structure is the one to which the parallel start relaxed. The order that is lowest in the list has no final run to set against this one, so the pattern of the opposed spins is in doubt. The list leaves out further states, from −0.1 up.", "The list's differences are far larger than the final runs', so its states probably have other fillings of the orbitals, and those differences aren't couplings of the spins.", "Spin–orbit coupling takes the ground state's density of states at the Fermi level from 0.42 to 0.05 per eV per atom."]}}